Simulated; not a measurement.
{"formula": "Sr2CuRuO6", "space_group": "C2/m", "property": "phonon spectrum", "method": {"name": "harmonic phonons by finite displacements in r²SCAN", "program": "Our DFT code for the forces and phonopy 4.13 for the interpolation, with our own scripts for the force constants and sums", "known_error": "In our tests of r²SCAN, 11 of 136 crystals with a measured structure had an imaginary mode, and in 7 crystals whose lowest mode was at 20i to 73i cm⁻¹, VASP's lay within 9 cm⁻¹ of it."}, "notes": ["The force constants are from frozen waves at 6 distinct wavevectors, on a superlattice that is at least 10 Å across.", "Its magnetic state has less symmetry than its space group, as has any distortion that comes with it, which can split modes, and where it makes two kinds of one named point, the softer is listed.", "The zone's boundary is listed only where a wave doubles the cell.", "The dispersion's lines are in the reciprocal axes of the conventional cell, and run from Γ up to the wave that doubles the primitive cell. A point with * is interpolated, which is least sure for the lowest branches, and can make a real mode imaginary. Without the LO–TO splitting, its longitudinal modes may be too low at ζ = 0, and any interpolated point is less sure.", "A negative frequency is an imaginary one.", "Wavevectors q are in the reciprocal axes of the conventional cell.", "The remaining notes are on the crystal's structure and ground state.", "r²SCAN binds monovalent Cu in oxides too weakly against divalent Cu and the metal, by about 0.1 eV for each Cu atom in our test against measurement. So it makes Cu₂O unstable against CuO and Cu, though the real one is stable.", "r²SCAN can choose the wrong magnetic order, or give one to a crystal that really has none."], "caution": "Some of these results are doubtful; see the notes after them.", "structure": {"cell": {"a": 9.551, "b": 5.498, "c": 5.587, "beta": 125.78}, "sites": [["Sr", "4i", 0.2506, 0, 0.7489], ["Cu", "2a", 0, 0, 0], ["Ru", "2d", 0, 0.5, 0.5], ["O", "4i", 0.2519, 0, 0.1955], ["O", "8j", 0.0297, 0.254, 0.2849]], "relaxed_in": "r²SCAN", "starting_structure": "a calculated one from the Open Quantum Materials Database"}, "values": {"has_imaginary_modes": null, "highest_frequency_cm-1": 694, "optical_frequencies_at_gamma_cm-1": [82, 97, 143, 145, 147, 153, 162, 170, 199, 203, 210, 212, 240, 248, 282, 301, 310, 355, 378, 391, 416, 488, 530, 544, 556, 572, 667], "frequencies_at_zone_boundary_cm-1": {"q = (1, 0, 0)": [-14, 82, 95, 118, 119, 147, 149, 158, 163, 176, 209, 219, 225, 227, 228, 280, 284, 296, 314, 328, 345, 382, 419, 434, 486, 535, 537, 552, 609, 650], "q = (0, 0, 1/2)": [66, 82, 88, 113, 118, 123, 158, 167, 179, 181, 195, 209, 213, 227, 229, 265, 283, 314, 338, 343, 345, 375, 401, 420, 463, 505, 558, 567, 628, 694], "q = (1, 0, 1/2)": [69, 72, 99, 108, 114, 127, 132, 143, 162, 184, 195, 211, 215, 236, 244, 273, 278, 311, 317, 326, 355, 372, 408, 449, 459, 499, 566, 579, 607, 692], "q = (1/2, 1/2, 0)": [76, 79, 100, 114, 115, 127, 160, 173, 182, 198, 208, 217, 231, 244, 255, 261, 265, 301, 316, 354, 364, 373, 387, 407, 480, 490, 549, 582, 631, 664], "q = (1/2, 1/2, 1/2)": [81, 97, 100, 103, 111, 123, 145, 147, 179, 185, 208, 222, 231, 250, 258, 271, 296, 310, 313, 322, 336, 362, 403, 430, 518, 530, 544, 561, 580, 640]}, "dispersion_cm-1": {"(ζ, 0, 0)": {"ζ = 0": [0, 0, 0, 82, 97, 143, 145, 147, 153, 162, 170, 199, 203, 210, 212, 240, 248, 282, 301, 310, 355, 378, 391, 416, 488, 530, 544, 556, 572, 667], "ζ = 1/2*": [43, 86, 103, 117, 118, 121, 137, 158, 164, 166, 179, 212, 226, 228, 242, 258, 274, 297, 304, 332, 362, 382, 408, 418, 482, 516, 550, 565, 616, 676], "ζ = 1": [-14, 82, 95, 118, 119, 147, 149, 158, 163, 176, 209, 219, 225, 227, 228, 280, 284, 296, 314, 328, 345, 382, 419, 434, 486, 535, 537, 552, 609, 650]}, "(0, ζ, 0)": {"ζ = 0": [0, 0, 0, 82, 97, 143, 145, 147, 153, 162, 170, 199, 203, 210, 212, 240, 248, 282, 301, 310, 355, 378, 391, 416, 488, 530, 544, 556, 572, 667], "ζ = 1/2*": [52, 84, 102, 120, 125, 135, 140, 161, 168, 176, 196, 217, 233, 246, 255, 258, 265, 297, 309, 339, 359, 370, 392, 411, 476, 503, 536, 568, 604, 659], "ζ = 1": [-14, 82, 95, 118, 119, 147, 149, 158, 163, 176, 209, 219, 225, 227, 228, 280, 284, 296, 314, 328, 345, 382, 419, 434, 486, 535, 537, 552, 609, 650]}, "(0, 0, ζ)": {"ζ = 0": [0, 0, 0, 82, 97, 143, 145, 147, 153, 162, 170, 199, 203, 210, 212, 240, 248, 282, 301, 310, 355, 378, 391, 416, 488, 530, 544, 556, 572, 667], "ζ = 1/4*": [47, 57, 101, 109, 123, 126, 136, 142, 152, 160, 171, 205, 219, 219, 244, 272, 273, 287, 310, 330, 354, 367, 394, 421, 474, 513, 551, 565, 601, 680], "ζ = 1/2": [66, 82, 88, 113, 118, 123, 158, 167, 179, 181, 195, 209, 213, 227, 229, 265, 283, 314, 338, 343, 345, 375, 401, 420, 463, 505, 558, 567, 628, 694]}}, "density_of_states": {"bin_width_cm-1": 40, "percent_of_modes": [0, 3, 13, 9, 10, 10, 9, 8, 6, 6, 5, 1, 5, 5, 3, 3, 3, 0], "percent_imaginary": "<0.1"}, "mean_frequency_cm-1": null, "zero_point_energy_meV_per_atom": null, "vibrational_entropy_J_per_K_mol_atoms": null, "isochoric_heat_capacity_J_per_K_mol_atoms": null}, "ground_state": {"method": "r²SCAN", "program": "our DFT code", "energy_above_hull_meV_per_atom": 31, "magnetic_order": "antiferromagnetic", "kind_of_order_is_decided_in_this_method": false}, "notes_on_the_results": {"notes": ["No Born charges could be had, so the LO–TO splitting is left out near Γ, and the top of each band of modes may be too low. So may the highest frequency, and any gap between the bands may be too wide or not be real.", "It isn't settled whether any mode is imaginary. The lowest calculated mode is 14i cm⁻¹ at the zone-boundary point q = (1, 0, 0). That mode's stiffness is within the calculation's noise of zero. It has 51% of its kinetic energy on O and 48% on Sr. O moves furthest.", "The sums over the modes don't count as values, since they need every mode to be real, which is in doubt. With every imaginary mode taken as a real one of the same size, the sums over the zone give a mean frequency of 293 cm⁻¹, a zero-point energy of 54.5 meV per atom, and at 298 K an entropy of 23.1 and a heat capacity of 20.6 J/(K·mol of atoms).", "The forces are those of its calculated antiferromagnetic order at 0 K.", "The remaining notes are on the crystal's structure and ground state.", "The crystal's relaxation began in space group P-1 with 10 atoms in the primitive cell, and ended within 0.03 Å of the higher symmetry of space group C2/m.", "The magnetic order is undecided, since the lowest states are too close to rank with confidence.", "In its magnetic order, a distortion shifts atoms by up to 0.07 Å, which is averaged out in the structure that is given.", "Without a U, the gap in r²SCAN of a compound with moments on an open d shell can be several times too narrow.", "The ground state leaves out spin–orbit coupling, which is strong on Ru, and can change or remove the moments, and with them the order and any gap."]}, "run_times": {"this_property": ["Our DFT code, r²SCAN single point, 153 runs (spin-polarised): from 32 s (20 atoms, 256 k-points) to 3.9 min (40 atoms, 128 k-points) on 16 vCPUs (Intel Xeon), summing to 4.6 h.", "Our DFT code, PBEsol+U single point, 12 runs (20 atoms, spin-polarised): from 20 s (24 k-points, light settings) to 89 s (40 k-points) on 4 vCPUs (Intel Xeon), summing to 10 min.", "Our DFT code, PBEsol+U single point (20 atoms, 400 k-points, spin-polarised): 1.9 min on 16 vCPUs (Intel Xeon).", "Our DFT code, PBEsol+U search for the lowest filling of the orbitals, 2 runs (20 atoms, 12 k-points, spin-polarised, light settings): 38 s to 3.0 min each on 4 vCPUs (Intel Xeon).", "Our DFT code, PBEsol+U relaxation, 2 runs (20 atoms, 168 k-points, spin-polarised): 2.5 min (3 steps) and 6.3 min (24 steps) on 16 vCPUs (Intel Xeon).", "Our DFT code, PBEsol+U single point with band energies, 3 runs (20 atoms, 400 k-points, spin-polarised): from 2.4 min (bands at 15 k-points) to 2.8 min (bands at 539 k-points) on 16 vCPUs (Intel Xeon), summing to 7.7 min.", "phonopy, phonon spectrum and thermal properties from given force constants (10 atoms): 2 s on 4 vCPUs (Intel Xeon).", "phonopy, phonon density of states from given force constants (10 atoms): 1 s on 4 vCPUs (Intel Xeon).", "phonopy, phonon dispersion from given force constants (10 atoms): 1 s on 4 vCPUs (Intel Xeon).", "Together these used 79 vCPU-hours."]}}